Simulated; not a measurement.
{"formula": "Hf3Co2Cu", "space_group": "Cmmm", "property": "Bader charges", "method": {"name": "r²SCAN, with Bader's analysis of the density", "program": "our DFT code", "known_error": "In our tests on over 100 crystals, our DFT code's and VASP's mean charges of an element differed by 0.01 e in the median, and by about 0.3 e at most, in perchlorates, where our DFT code's match a calculation with all the electrons."}, "notes": ["A Bader charge is not an oxidation state: in a salt it's usually smaller, and in an alloy it also counts how the atoms share the space.", "Our own script averages the atoms' charges, and gives any maximum of the density on a bond between two like atoms of a non-metal or metalloid to those atoms.", "Electrons between the atoms, as in an electride, count as an atom's unless the density has a maximum there.", "The values leave out spin–orbit coupling.", "The remaining notes are on the crystal's structure and ground state.", "r²SCAN puts the magnetic metals Cr, Fe and Co too low in energy beside many of their compounds, so one that has been made can seem unstable, most of all where that element is among its competing phases.", "r²SCAN can give a metal moments that are too large, or that the real one lacks, and can choose the wrong order."], "values": {"mean_charges_e": {"Hf": 1.35, "Co": -1.4, "Cu": -1.25}, "mean_basin_volumes_Å3": {"Hf": 14.5, "Co": 18.1, "Cu": 17.4}}, "structure": {"cell": {"a": 4.525, "b": 13.524, "c": 3.177}, "sites": [["Hf", "2a", 0, 0, 0], ["Hf", "4i", 0, 0.3315, 0], ["Co", "4j", 0, 0.1663, 0.5], ["Cu", "2c", 0.5, 0, 0.5]], "relaxed_in": "r²SCAN", "starting_structure": "a calculated one from the Alexandria database"}, "ground_state": {"method": "r²SCAN", "program": "our DFT code", "energy_above_hull_meV_per_atom": 38, "magnetic_order": "ferromagnetic"}, "run_times": {"this_property": ["Our DFT code, r²SCAN single point with Bader charges (6 atoms, 1,152 k-points, spin-polarised): 85 s on 16 vCPUs (Intel Xeon)."]}}